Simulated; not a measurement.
{"formula": "Ba2UNpO6", "space_group": "P-1", "property": "band gap", "method": {"name": "HSE06, without phonons or spin–orbit coupling", "program": "dft", "known_error": "We have no test on such magnets, and in our tests on four magnetic dioxides of actinides HSE06 missed the measured gap by 0.3 eV on average."}, "notes": ["Spin–orbit coupling, which is left out, splits a partly filled f shell, and may change this gap markedly.", "The remaining notes are on the crystal's structure and ground state.", "The crystal's structure is within 0.1 Å of space group C2/m.", "A partly filled 5f shell has several states in r²SCAN, and a calculation can end in one that is up to 0.1 eV per atom above the lowest, with another gap and another ranking of the magnetic orders.", "The ground state's moments on uranium and neptunium are the spins alone, without the orbital moments that spin–orbit coupling brings. The real moments on uranium and neptunium, and their order, may be quite different, or they may vanish.", "An order of f orbitals can distort a crystal far more here than it really does.", "r²SCAN puts the filled 5f levels of neptunium too high and the empty ones too low, so the real gap may be much wider than r²SCAN's, as it was by 1.5 to 2 eV in our tests of three dioxides.", "r²SCAN+U can choose the wrong magnetic order, or give one to a crystal that really has none."], "caution": "The crystal's structure or ground state is in some doubt; see the notes after the results.", "structure": {"cell": {"a": 6.216, "b": 6.222, "c": 6.242, "alpha": 60.24, "beta": 60.25, "gamma": 60.61}, "sites": [["Ba", "2i", 0.259, 0.24, 0.2533], ["U", "1a", 0, 0, 0], ["Np", "1h", 0.5, 0.5, 0.5], ["O", "2i", 0.1681, 0.3349, 0.7417], ["O", "2i", 0.29, 0.8013, 0.6984], ["O", "2i", 0.3021, 0.7922, 0.1989]], "relaxed_in": "r²SCAN+U (U = 1 eV on uranium)", "starting_structure": "a calculated one from the Alexandria database"}, "values": {"band_gap_eV": 2.0, "gap_type": "direct", "valence_top_at": "Γ", "conduction_bottom_at": "Γ", "least_direct_gap_eV": 2.0, "band_gap_with_spin_orbit_eV": null, "sizes_of_the_largest_moments_within_atomic_spheres_μB": {"Np": 2.62, "U": 1.66}}, "ground_state": {"method": "r²SCAN+U", "program": "dft", "energy_above_hull_meV_per_atom": 0, "band_gap_eV": 0.76, "band_gap_with_spin_orbit_eV": 0.61, "magnetic_order": "ferromagnetic", "kind_of_order_is_decided_in_this_method": false}, "notes_on_the_results": {"notes": ["Both edges belong to the majority spin.", "HSE06 with spin–orbit coupling isn't set up here for magnets. The change that the coupling makes in r²SCAN+U would leave a gap of 1.85 eV, but what it does to this partly filled shell there needn't hold in HSE06.", "The remaining notes are on the crystal's structure and ground state.", "The crystal's relaxation moved far from the starting structure.", "The crystal's relaxation began in space group I4/m with 10 atoms in the primitive cell, and didn't keep that symmetry.", "The magnetic order is undecided, since the lowest states are too close to rank with confidence.", "The gap depends on the order: in r²SCAN+U and on the same k-points, another state, with opposed spins and no net moment, has a gap that is 0.28 eV wider."]}, "run_times": {"this_property": ["HSE06 single point with band energies, 2 runs (10 atoms, 60 k-points, bands at 6 k-points, spin-polarised): 11 to 20 min each on 16 vCPUs (Intel Xeon).", "PBEsol+U single point, 2 runs (10 atoms, 3×3×3 k-mesh, spin-polarised): 46 s to 7.1 min each on 4 vCPUs (Intel Xeon).", "PBEsol+U search for the lowest filling of the orbitals (10 atoms, 3×3×3 k-mesh, spin-polarised, light settings): 4.0 min on 4 vCPUs (Intel Xeon).", "Together these used 9.1 vCPU-hours."]}}